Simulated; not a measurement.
{"formula": "Ge(BF4)2", "space_group": "C2", "property": "lattice thermal conductivity", "of": {"temperature_K": 600}, "method": {"name": "the phonons' Boltzmann equation with three-phonon, four-phonon and isotope scattering, and wave-like tunnelling between branches, on forces from r²SCAN+rVV10", "program": "The DFT code, phono3py 4.13 and FourPhonon 1.3, with our own scripts for the force constants", "known_error": "In our tests near 300 K, some in PBEsol, crystals that were too anharmonic for this method or had imaginary modes came out at 0.3 to 4 times the measured value."}, "notes": ["The crystal is taken as perfectly ordered, and any mixing of its elements on one kind of site, as in a solid solution, would usually lower the conductivity, and greatly if their masses differ widely.", "An element's sites are numbered in the order in which the structure lists them.", "Wavevectors q are in the reciprocal axes of the conventional cell.", "The remaining notes are on the crystal's structure and ground state.", "The gap of a halide in r²SCAN+rVV10 is typically 25 to 35% too narrow, by our tests."], "caution": "Some of these results are doubtful; see the notes after them.", "values": {"conductivity_W_per_m_K": null}, "structure": {"cell": {"a": 9.132, "b": 5.015, "c": 6.019, "beta": 112.21}, "sites": [["Ge", "2a", 0, 0, 0], ["B", "4c", 0.1973, 0.8234, 0.6903], ["F", "4c", 0.1269, 0.3123, 0.1818], ["F", "4c", 0.1367, 0.603, 0.7552], ["F", "4c", 0.1498, 0.0577, 0.7763], ["F", "4c", 0.1666, 0.8443, 0.4509]], "relaxed_in": "r²SCAN+rVV10", "starting_structure": "a guess, made by putting other elements into another crystal's structure, and relaxing or resizing it with learned potentials"}, "ground_state": {"method": "r²SCAN+rVV10", "program": "dft", "energy_above_hull_meV_per_atom": 1, "magnetic_order": "none"}, "notes_on_the_results": {"notes": ["The conductivity isn't settled, since at 600 K the calculated widths of its phonons are on average 23.4% of their frequencies, counting none as over 100%, and we trust this perturbation theory only up to 8%. Without four-phonon scattering, whose calculated rates are unsure once they are so high, the mean width would be 8.7%. The fitted force constants give no imaginary phonon.", "Much of the heat would pass by tunnelling between modes, which this method overestimates in a crystal of weakly bound layers, chains or molecules. The solution itself came to 0.90 W/(m K), as a mean over directions. That and the figures below may be far off, and count as no values. In our tests, crystals that were too anharmonic mostly came out at 0.4 to 0.9 times their measured conductivities, but CuI at 4 times. The force constants were fitted to the forces in 142 randomly displaced supercells, with Born charges found by perturbation theory with r²SCAN.", "By direction, the solution came to 1.00 W/(m K) along a, 0.77 along b and 0.93 along c. The lowest isn't settled, since much of it is tunnelling between modes, which this method overestimates across weakly bound layers or chains.", "The heat capacity is 3.15 MJ/(m³ K). In displacements as large as classical thermal motion's, the cubic forces are 21% of the harmonic ones. The strongest bonds set that figure, which says little of a loosely held atom. Over all the modes, most of which carry little heat, the phonons' widths are on average 23.4% of their frequencies, and would be 8.7% without four-phonon scattering. Four-phonon collisions make 43% of the scattering of those that carry the heat.", "Half of the heat is carried by phonons below 41 cm⁻¹, and nine tenths below 703, in a spectrum that reaches 1293 and whose widest gap runs from 550 to 679. Half is carried by free paths of over 1.3 nm, in modes that hold 0.89% of the heat capacity. Half is carried by phonons that are faster than 2.2 km/s, and half by those that live longer than 0.58 ps. These medians follow whichever modes still carry the heat, so more scattering can raise them.", "By frequency, in steps of 100 cm⁻¹ from zero, the shares of the heat are 72, 7, 3, 2, 1, 2, 2, 2 and 4%, with 5% above 900. By branch, counted from the lowest at each wavevector, the first 6 carry 26, 22, 20, 2, 1 and 1%, and the other 27 together 27%.", "These are the 8 modes with the largest shares of the heat on this mesh of 810 wavevectors, each with its number of equivalent wavevectors, its frequency, speed and lifetime, and their joint share: branch 1 at q = (0, 0, 1/9), ×2, 4 cm⁻¹, 4.2 km/s, 5.7 ps, 6.0%; branch 3 at q = (1/5, 0, 0), ×2, 37 cm⁻¹, 4.6 km/s, 1.9 ps, 2.8%; branch 3 at q = (1/5, 1/9, 0), ×4, 41 cm⁻¹, 4.1 km/s, 1.2 ps, 2.5%; branch 3 at q = (0, 1/9, 0), ×2, 28 cm⁻¹, 3.6 km/s, 2.4 ps, 2.2%; branch 2 at q = (0, 1/9, 1/9), ×4, 24 cm⁻¹, 2.6 km/s, 2.2 ps, 1.8%; branch 3 at q = (0, 0, 1/9), ×2, 25 cm⁻¹, 3.9 km/s, 2.0 ps, 1.8%; branch 2 at q = (0, 0, 1/9), ×2, 19 cm⁻¹, 3.3 km/s, 2.6 ps, 1.7%; branch 2 at q = (1/5, 0, 0), ×2, 17 cm⁻¹, 3.1 km/s, 2.6 ps, 1.7%. The modes nearest Γ also stand for the longer waves that the mesh misses, so their shares, and those of the lowest frequencies, depend on the mesh. The four-phonon rates are sampled at random, so the lifetime and share of a mode that is scattered mostly that way can be far off.", "It would be 23% higher without four-phonon scattering, the same with one isotope of each element, and the same by relaxation times, which treat every collision as resisting the flow. Tunnelling between modes gives 76% of it, or 0.69 W/(m K), which is left out of the shares of the heat above. Our own correction for the longest sound waves, which phono3py's mesh samples poorly, gives 3% of the conductivity. In grains of 100 nm, whose walls scatter every phonon, it is 0.89 W/(m K), or 99% as much. That includes 0.69 W/(m K) of tunnelling, which was calculated again with the walls' scattering added to the modes' widths. Of the heat in those grains, tunnelling aside, half is carried below 45 cm⁻¹ and nine tenths below 708, and the lowest three branches carry 68%. Tunnelling isn't calculated again for the mean values without four-phonon scattering and with one isotope of each element, but is held at 0.69 W/(m K).", "By the fitted force constants, the lowest optical mode at Γ is 73 cm⁻¹, with 81% of its kinetic energy on F (35% on F4 and 23% on F2) and 18% on Ge; and the lowest mode of the waves that double the cell, at q = (0, 0, 1/2), is 40 cm⁻¹, moving the atoms mostly along b, with 54% of its kinetic energy on F (19% on F2 and 18% on F1) and 42% on Ge. Under 40 cm⁻¹ the fit can be off by tens of cm⁻¹, and can hide a weak instability. A mode can be low because its atoms are heavy, so these shares needn't show which atom is held most loosely.", "At 600 K its phonons are strongly damped. Heat then also shifts their frequencies, which is left out, and can change the value by a third or more. The widths and the four-phonon share may be too high, and the conductivity too low, since the crystal has stiff bonds, with phonons up to 1293 cm⁻¹, and where such bonds swing, as in a molecular ion, this method can overstate four-phonon scattering.", "A separate calculation of its harmonic spectrum, by frozen waves, found no imaginary mode at its own wavevectors."]}, "run_times": {"this_property": ["Drawing of randomly displaced supercells: 2 s on 4 vCPUs (Intel Xeon).", "r²SCAN+rVV10 single point, 82 runs: from 8 s (33 atoms, 2×2×2 k-mesh) to 18 s (44 atoms, 2×2×2 k-mesh) on 4 vCPUs (AMD EPYC), summing to 17 min.", "r²SCAN+rVV10 single point, 64 runs: from 6 s (55 atoms, 6 k-points) to 13 s (55 atoms, 12 k-points) on 16 vCPUs (AMD EPYC), summing to 8.9 min.", "r²SCAN DFPT permittivity and Born charges with their ground state (11 atoms, 72 k-points, further k-points of its own for the field's response): 10 s on 16 vCPUs (AMD EPYC).", "phono3py and FourPhonon, phonon Boltzmann transport with three-phonon scattering and randomly sampled four-phonon processes, after a fit of force constants to given forces (11 atoms, 810 three-phonon q-points): 8.5 min on 16 vCPUs (AMD EPYC).", "Together these used 5.8 vCPU-hours."]}}